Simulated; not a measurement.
{"formula": "LiSmO2", "space_group": "P2_1/c", "property": "lattice thermal conductivity", "of": {"temperature_K": 600}, "method": {"name": "the phonons' Boltzmann equation with three-phonon, four-phonon and isotope scattering, and wave-like tunnelling between branches, on forces from r²SCAN", "program": "Our DFT code, phono3py 4.13 and FourPhonon 1.3, with our own scripts for the force constants", "known_error": "In our tests near 300 K, some in PBEsol, crystals that were too anharmonic for this method or had imaginary modes came out at 0.3 to 4 times the measured value."}, "notes": ["The crystal is taken as perfectly ordered, and any mixing of its elements on one kind of site, as in a solid solution, would usually lower the conductivity, and greatly if their masses differ widely.", "Wavevectors q are in the reciprocal axes of the conventional cell.", "Our tests of these vibrations against measurement had no crystal with a partly filled 4f shell in the core.", "The remaining notes are on the crystal's structure and ground state.", "Sm is calculated as trivalent, with its 4f electrons held in the core, so their moment and levels are left out. Its PAW file is pslibrary's, regenerated with an added f projector that was set by agreement with VASP.", "Sm's empty 4f level may really lie below the conduction band, and narrow the gap.", "The gap in r²SCAN is usually too narrow, unless a real 4f level lies inside it."], "caution": "Some of these results are doubtful; see the notes after them.", "values": {"conductivity_W_per_m_K": null}, "structure": {"cell": {"a": 5.686, "b": 5.995, "c": 5.675, "beta": 102.68}, "sites": [["Li", "4e", 0.1629, 0.1394, 0.1775], ["Sm", "4e", 0.2985, 0.5699, 0.1959], ["O", "4e", 0.072, 0.6331, 0.7956], ["O", "4e", 0.4143, 0.2387, 0.9835]], "relaxed_in": "r²SCAN", "starting_structure": "a calculated one from the Materials Project"}, "ground_state": {"method": "r²SCAN", "program": "our DFT code", "energy_above_hull_meV_per_atom": 0, "magnetic_order_without_4f_moments": "none"}, "notes_on_the_results": {"notes": ["The conductivity isn't settled, since at 600 K the calculated widths of its phonons are on average 17.8% of their frequencies, counting none as over 100%, and we trust this perturbation theory only up to 8%. The fitted force constants give no imaginary phonon.", "The solution itself came to 1.69 W/(m K), as a mean over directions. That and the figures below may be far off, and count as no values. In our tests, crystals that were too anharmonic mostly came out at 0.4 to 0.9 times their measured conductivities, but CuI at 4 times. The force constants were fitted to the forces in 86 randomly displaced supercells, with Born charges found by perturbation theory in our DFT code with r²SCAN.", "By direction, the solution came to 1.84 W/(m K) along a, 1.59 along b and 1.59 along c, and its principal values are 1.56, 1.59 and 1.92. The lowest lies 16° from c.", "The heat capacity is 3.29 MJ/(m³ K). In displacements as large as classical thermal motion's, the cubic forces are 21% of the harmonic ones. The strongest bonds set that figure, which says little of a loosely held atom. Over all the modes, most of which carry little heat, the phonons' widths are on average 17.8% of their frequencies. Four-phonon collisions make 22% of the scattering of those that carry the heat.", "Half of the heat is carried by phonons below 55 cm⁻¹, and nine tenths below 414, in a spectrum that reaches 692. Half is carried by free paths of over 8.0 nm, in modes that hold 0.35% of the heat capacity. Half is carried by phonons that are faster than 3.2 km/s, and half by those that live longer than 2.4 ps. These medians follow whichever modes still carry the heat, so more scattering can raise them.", "By frequency, in steps of 100 cm⁻¹ from zero, the shares of the heat are 73, 5, 3, 8, 5 and 4%, with 3% above 600. By branch, counted from the lowest at each wavevector, the first 6 carry 16, 34, 23, 1, 1 and 0%, and the other 42 together 25%.", "These are the 8 modes with the largest shares of the heat on this mesh of 567 wavevectors, each with its number of equivalent wavevectors, its frequency, speed and lifetime, and their joint share: branch 3 at q = (1/9, 0, 0), ×2, 42 cm⁻¹, 6.1 km/s, 12 ps, 6.4%; branch 2 at q = (1/9, 1/7, 0), ×4, 38 cm⁻¹, 3.5 km/s, 11 ps, 3.8%; branch 2 at q = (0, 0, 1/9), ×2, 20 cm⁻¹, 4.2 km/s, 13 ps, 3.5%; branch 2 at q = (1/9, 0, −1/9), ×2, 29 cm⁻¹, 4.1 km/s, 13 ps, 3.3%; branch 3 at q = (0, 1/7, 0), ×2, 51 cm⁻¹, 6.2 km/s, 4.6 ps, 3.2%; branch 2 at q = (0, 1/7, 1/9), ×4, 36 cm⁻¹, 3.4 km/s, 8.2 ps, 2.6%; branch 2 at q = (0, 1/7, 0), ×2, 28 cm⁻¹, 3.4 km/s, 11 ps, 2.4%; branch 3 at q = (1/9, 1/7, 0), ×4, 64 cm⁻¹, 5.7 km/s, 2.4 ps, 2.2%. The modes nearest Γ also stand for the longer waves that the mesh misses, so their shares, and those of the lowest frequencies, depend on the mesh. The four-phonon rates are sampled at random, so the lifetime and share of a mode that is scattered mostly that way can be far off.", "It would be 17% higher without four-phonon scattering, the same with one isotope of each element, and the same by relaxation times, which treat every collision as resisting the flow. Tunnelling between modes gives 47% of it, or 0.79 W/(m K), which is left out of the shares of the heat above. Our own correction for the longest sound waves, which phono3py's mesh samples poorly, gives 9% of the conductivity. In grains of 100 nm, whose walls scatter every phonon, it is 1.55 W/(m K), or 92% as much. That includes 0.79 W/(m K) of tunnelling, which was calculated again with the walls' scattering added to the modes' widths. Of the heat in those grains, tunnelling aside, half is carried below 64 cm⁻¹ and nine tenths below 443, and the lowest three branches carry 67%. With tunnelling, the conductivity within such a grain is 1.60 W/(m K) along a, 1.48 along b and 1.51 along c. Tunnelling isn't calculated again for the mean values without four-phonon scattering and with one isotope of each element, but is held at 0.79 W/(m K).", "By the fitted force constants, the lowest optical mode at Γ is 110 cm⁻¹, with 83% of its kinetic energy on Sm and 13% on Li; and the lowest mode of the waves that double the cell, at q = (1/2, 0, 0), is 66 cm⁻¹, moving the atoms mostly along c, with 84% of its kinetic energy on Sm and 11% on O. A mode can be low because its atoms are heavy, so these shares needn't show which atom is held most loosely.", "At 600 K its phonons are strongly damped. Heat then also shifts their frequencies, which is left out, and can change the value by a third or more. The 4f levels of Sm, which scatter phonons and hold heat in a real crystal, are left out.", "A separate calculation of its harmonic spectrum, by frozen waves, found no imaginary mode at its own wavevectors.", "The remaining notes are on the crystal's structure and ground state.", "Only estimates put some other structures of this formula higher, so one may still be lower. They rest partly on a stored DFT result in VASP's r²SCAN, shifted by a fit to the scale of our DFT code's r²SCAN, and partly on a structure that a learned potential relaxed, and DFT didn't."]}, "run_times": {"this_property": ["Drawing of randomly displaced supercells: 2 s on 4 vCPUs (AMD EPYC).", "Our DFT code, r²SCAN single point, 66 runs: from 7 s (64 atoms, 6 k-points) to 16 s (80 atoms, 9 k-points) on 16 vCPUs (AMD EPYC), summing to 11 min.", "Our DFT code, r²SCAN single point, 24 runs: from 9 s (48 atoms, 4 k-points) to 21 s (64 atoms, 4 k-points) on 4 vCPUs (AMD EPYC), summing to 6.1 min.", "Our DFT code, r²SCAN DFPT permittivity and Born charges with their ground state (16 atoms, 48 k-points, 4×4×4 k-mesh for the field's response in a reduced basis, 128-point k-mesh for the sum of the electric susceptibility): 94 s on 16 vCPUs (AMD EPYC).", "phono3py and FourPhonon, phonon Boltzmann transport with three-phonon scattering and randomly sampled four-phonon processes, after a fit of force constants to given forces (16 atoms, 567 three-phonon q-points): 7.3 min on 16 vCPUs (AMD EPYC).", "Together these used 5.7 vCPU-hours."]}}